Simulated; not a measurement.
{"formula": "YBi(AsO4)2", "space_group": "I-4m2", "property": "effective masses", "method": {"name": "r²SCAN without spin–orbit coupling or phonons, as the bare bands' conductivity masses, averaged over each edge's carriers at 300 K", "program": "The DFT code and BoltzTraP2 26.3.1", "known_error": "Without spin–orbit coupling, masses in compounds of Tl, Pb, Bi, Po or At can be far off, and in our tests on two lead chalcogenides were about four times the measured ones or more."}, "notes": ["A carrier's mass is the harmonic mean over directions.", "The distance to the next band is the least at one k-point, among the states within 0.1 eV of the edge.", "Spin–orbit coupling on its heavy atoms can change the masses markedly.", "Coordinates of k are in the reciprocal axes of the conventional cell.", "The remaining notes are on the crystal's structure and ground state.", "With spin–orbit coupling a gap in r²SCAN is usually too narrow, so it needn't be nearer the real one than the gap without."], "values": {"electron_mass_mₑ": 0.6, "electron_masses_by_direction_mₑ": {"in the ab plane": 0.46, "along c": 1.6}, "electron_density_of_states_mass_mₑ": 1.0, "effective_density_of_conduction_states_at_300_K_per_cm3": 2.7e+19, "conduction_bottom_at": "zone-boundary point k = (0.5, 0.5, 0)", "distance_to_the_next_conduction_band_eV": 1.57, "hole_mass_mₑ": 0.75, "hole_masses_by_direction_mₑ": {"in the ab plane": 0.51, "along c": 8.9}, "hole_density_of_states_mass_mₑ": 1.8, "effective_density_of_valence_states_at_300_K_per_cm3": 6.1e+19, "valence_top_at": "zone-boundary point k = (0.5, 0.5, 0)", "distance_to_the_next_valence_band_eV": 1.12}, "structure": {"cell": {"a": 7.176, "c": 6.371}, "sites": [["Y", "2a", 0, 0, 0], ["Bi", "2c", 0, 0.5, 0.25], ["As", "2b", 0, 0, 0.5], ["As", "2d", 0, 0.5, 0.75], ["O", "8i", 0.1764, 0, 0.676], ["O", "8i", 0.3171, 0, 0.0825]], "relaxed_in": "r²SCAN", "starting_structure": "a calculated one, made by putting other elements into a structure from the Materials Project or the Crystallography Open Database and relaxing it with the learned potential PET-OMat"}, "ground_state": {"method": "r²SCAN", "program": "dft", "energy_above_hull_meV_per_atom": 13, "magnetic_order": "none"}, "notes_on_the_results": {"notes": ["The remaining notes are on the crystal's structure and ground state.", "Without spin–orbit coupling, a wide gap in r²SCAN of an oxide of Bi is typically within about 10% of the measured edge of absorption."]}, "run_times": {"this_property": ["r²SCAN single point with band energies, 2 runs (12 atoms, 4×4×4 k-mesh): 14 s (bands at 40 k-points) and 27 s (bands at 55 k-points) on 4 vCPUs (AMD EPYC).", "r²SCAN single point with band energies, 4 runs (12 atoms, 4×4×4 k-mesh): from 13 s (bands at 152 k-points) to 22 s (bands at 320 k-points) on 16 vCPUs (AMD EPYC), summing to 64 s.", "BoltzTraP2, band interpolation and Boltzmann transport (12 atoms, 2 bands, 476 irreducible k-points): 17 s on 4 vCPUs (AMD EPYC).", "Together these used 21 vCPU-minutes."]}}